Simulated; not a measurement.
{"title": "Diffusion of H through NbAl₃, as an interstitial", "series": ["H in intermetallic compounds, between the sites", "Light impurities in NbAl₃, between the sites"], "method": "Plane-wave PAW DFT in VASP 6.6.1, in a neutral periodic cell of the ideal crystal, of fixed size, with no spin–orbit coupling. The supercells have no spin, though PBEsol tested the guest's main structures for a moment. The learned potentials PET-OMat-S 1.0 and PET-MAD-S 1.6 proposed structures and shaped the optimiser's steps, and give none of the values. r²SCAN relaxed them with quicker settings: a coarse 2×2×2 k-mesh, a smearing of 0.2 eV, a cutoff of 400 eV, and softer PAW datasets, some with fewer semicore shells. Those also gave the guest's force constants, by central differences with the host held still. Its final energies are single points at 500 eV, with the recommended or harder datasets, on a 5×5×4 mesh in the coarse mesh's density (Harris's energy), extrapolated from a smearing of 0.1 eV to none. For those each structure was given any symmetry that it had within 0.1 Å, and stretched to those datasets' lattice, which was relaxed at 800 eV. r²SCAN+rVV10, PBEsol and RPBE gave single points at those structures on the coarse mesh, stretched to each one's own lattice (for r²SCAN+rVV10 only to first order, by the pressure), and take r²SCAN's correction for the mesh and its force constants. Each relaxed its own gases and elements.", "search": "Between them the potentials found 11 forms and tried 122 paths. r²SCAN's runs on those that could matter numbered 15 for single points, 1 for relaxations and 3 for searches for saddles. Each new saddle that converged was followed down to its ends. Twenty random cases were searched again, harder and from another seed but with the same potentials. They gave no path that was over 0.02 eV (1%) lower. The guest may push out a host atom that stays near, but the crystal has no other defect. In a real film, grain boundaries are often much faster than the lattice.", "definitions": "A migration barrier is the highest saddle of the lowest path found on which the guest can travel without end in those directions, over its lowest form. Directions are on the conventional cell's three axes. The diffusivity is a lone interstitial's, from harmonic transition-state theory for each hop found, summed over the crystal's network of them. It counts only the guest's own vibrations, and leaves out the host's, tunnelling, recrossing, expansion, melting and changes of phase. The theory fails where a barrier is under a few kT, and an error of 0.1 eV is 0.75 decades at 400 °C. The activation energy and D₀ are those of the tangent to ln D against 1/kT. The permeability is the interstitials' steady flux times a film's thickness, with 1 bar of each named gas on one side and no guest on the other. It assumes a dilute solution, surfaces in equilibrium with the gases, and that no compound of the guest forms, so under a reactive gas it's only a coefficient, to be scaled down to the guest's real activity. A relaxation volume is the defect's swelling of the crystal at a fixed shape: the rise in the cell's pressure times its volume, over the bulk modulus for an even scaling of the perfect crystal. A free crystal's can differ much where the crystal is anisotropic or its atoms shift under pressure, and a small one even in sign. The strain energy is roughly what the even swelling would release, and hasn't been taken off.", "known_errors": "The main method was set against measurements of hydrogen in compounds: 1 of its activation energies was off by 22% (0.10 eV too high). That had too few cases for a verdict. Any other quantity here is unchecked. In tests, a still finer mesh moved barriers by up to 0.04 eV (3%) in eight cases, harder datasets at 600 eV by up to 0.01 eV (1%) in six, and a self-consistent density by as much in five. The fine mesh's own correction can be 0.2 eV (about 10%), so the path that the coarse one chose may not be quite the lowest. The cell's size wasn't tested. Relaxation volumes come from the coarse mesh, and were up to 12% off for five interstitials, and probably about 20% for copper's vacancy, though one doubtful test gave 50%. A hop that seemed to lie well under the highest had only one single point, which can miss its top.", "host": {"name": "NbAl₃", "structure": "TiAl₃ type", "space_group": "I4/mmm (139)", "r²SCAN lattice constants, Å": [3.831, 3.831, 8.57], "r²SCAN bulk modulus, under a uniform stretch with no relaxation, GPa": 137, "supercell": "108 sites, about 12 Å or more from their images", "formation energy, eV per atom": {"r²SCAN": -0.48, "r²SCAN+rVV10": -0.48, "PBEsol": -0.42, "RPBE": -0.42}, "r²SCAN mean Bader charges, e": {"Nb": -0.7, "Al": 0.23}}, "traps": "In r²SCAN, the Al vacancy binds this guest by 0.85 eV. In r²SCAN, the Nb vacancy binds this guest by 0.20 eV. Such traps lower the effective diffusivity, but not the steady permeation by interstitials.", "values": {"migration barrier within the (0 0 1) plane, eV": {"static": {"r²SCAN": 0.52, "r²SCAN+rVV10": 0.53, "PBEsol": 0.54, "RPBE": 0.5}, "with zero-point energies": {"r²SCAN": 0.53, "r²SCAN+rVV10": 0.54, "PBEsol": 0.55, "RPBE": 0.51}}, "migration barrier in all three dimensions, eV": {"static": {"r²SCAN": 1.03, "r²SCAN+rVV10": 1.03, "PBEsol": 1.02, "RPBE": 0.95}, "with zero-point energies": {"r²SCAN": 1.02, "r²SCAN+rVV10": 1.02, "PBEsol": 1.01, "RPBE": 0.94}}, "agreement": "r²SCAN, r²SCAN+rVV10, PBEsol and RPBE put the lowest static barrier from 0.50 to 0.54 eV, a spread of 8% of r²SCAN's value.", "diffusivity in the fastest direction": {"direction, in r²SCAN at 400 °C": "within the (0 0 1) plane", "log₁₀ D, with D in m²/s": {"100 °C": {"r²SCAN": -13.2, "r²SCAN+rVV10": -13.3, "PBEsol": -13.4, "RPBE": -12.9}, "400 °C": {"r²SCAN": -9.9, "r²SCAN+rVV10": -10.0, "PBEsol": -10.0, "RPBE": -9.7}, "800 °C": {"r²SCAN": -8.4, "r²SCAN+rVV10": -8.5, "PBEsol": -8.5, "RPBE": -8.3}}, "activation energy at 400 °C, eV": {"r²SCAN": 0.54, "r²SCAN+rVV10": 0.54, "PBEsol": 0.55, "RPBE": 0.51}, "log₁₀ D₀ at 400 °C, with D₀ in m²/s": {"r²SCAN": -5.9, "r²SCAN+rVV10": -5.9, "PBEsol": -5.9, "RPBE": -5.9}}, "diffusivity in the slowest direction": {"direction, in r²SCAN at 400 °C": "along [0 0 1]", "log₁₀ D, with D in m²/s": {"100 °C": {"r²SCAN": -19.0, "r²SCAN+rVV10": -19.1, "PBEsol": -19.0, "RPBE": -18.0}, "400 °C": {"r²SCAN": -12.8, "r²SCAN+rVV10": -12.8, "PBEsol": -12.7, "RPBE": -12.2}, "800 °C": {"r²SCAN": -9.9, "r²SCAN+rVV10": -9.9, "PBEsol": -9.9, "RPBE": -9.6}}, "activation energy at 400 °C, eV": {"r²SCAN": 1.04, "r²SCAN+rVV10": 1.05, "PBEsol": 1.03, "RPBE": 0.96}, "log₁₀ D₀ at 400 °C, with D₀ in m²/s": {"r²SCAN": -5.0, "r²SCAN+rVV10": -5.0, "PBEsol": -5.0, "RPBE": -5.0}}, "r²SCAN's diffusivity of deuterium over that of H": {"100 °C": 0.9, "400 °C": 0.78, "800 °C": 0.74}, "log₁₀ of the permeability in the fastest direction, in atoms m⁻¹ s⁻¹": {"under H₂": {"100 °C": {"r²SCAN": 5.4, "r²SCAN+rVV10": 5.8, "PBEsol": 7.2, "RPBE": 3.6}, "400 °C": {"r²SCAN": 11.6, "r²SCAN+rVV10": 11.9, "PBEsol": 12.6, "RPBE": 10.6}, "800 °C": {"r²SCAN": 14.5, "r²SCAN+rVV10": 14.6, "PBEsol": 15.1, "RPBE": 13.9}}}}, "the lowest form, in r²SCAN": {"form": "The guest lies 1.84 Å from the nearest site, which is one of Nb.", "guest's nearest atoms' distances, Å": {"Nb": [1.84], "Al": [2.01, 2.01, 2.01, 2.01]}, "guest's Bader charge, e": -1.22, "guest's Bader volume, Å³": 7.5, "quanta of the guest's vibrations, meV": [77, 77, 200], "relaxation volume, Å³": 1.9, "strain energy of the fixed cell, eV": 0.0, "atoms around the guest (x y z from it, Å)": "Nb 0.00 0.00 -1.84; Al 1.99 0.00 0.33; Al 0.00 -1.99 0.33; Al 0.00 1.99 0.33; Al -1.99 0.00 0.33; Al 0.00 0.00 2.52; Al 1.92 -1.92 -1.85; Al 1.92 1.92 -1.85; Al -1.92 -1.92 -1.85; Al -1.92 1.92 -1.85"}, "the highest saddle for travel within the (0 0 1) plane, in r²SCAN": {"on a hop in which": "the guest moves 1.32 Å", "form": "The guest lies 1.51 Å from the nearest site, which is one of Al.", "guest's nearest atoms' distances, Å": {"Al": [1.74, 1.76], "Nb": [1.84]}, "guest's Bader charge, e": -0.99, "guest's Bader volume, Å³": 6.5, "quanta of the guest's vibrations across the path, meV": [171, 201], "relaxation volume, Å³": 3.1, "strain energy of the fixed cell, eV": 0.0, "atoms around the guest (x y z from it, Å)": "Al -0.43 -0.78 -1.49; Al -0.40 1.32 1.10; Nb 1.50 -0.69 0.81; Al 1.53 1.22 -1.35; Nb -2.28 -0.70 0.81; Al -0.39 -2.65 0.83; Al -2.29 1.21 -1.32; Al -0.40 -0.72 3.00; Al 1.53 -2.63 -1.33; Al -0.38 3.11 -1.31"}, "the highest saddle for travel in all three dimensions, in r²SCAN": {"on a hop in which": "the guest moves 1.84 Å", "form": "The guest lies 1.44 Å from the nearest site, which is one of Al.", "guest's nearest atoms' distances, Å": {"Al": [1.67, 1.67]}, "guest's Bader charge, e": -0.98, "guest's Bader volume, Å³": 6.9, "quanta of the guest's vibrations across the path, meV": [92, 244], "relaxation volume, Å³": 3.3, "strain energy of the fixed cell, eV": 0.0, "atoms around the guest (x y z from it, Å)": "Al 1.43 0.80 -0.31; Al -0.80 -1.43 -0.31; Al -0.69 0.69 1.94; Nb 1.22 -1.22 1.82; Nb -0.66 0.66 -2.40; Al -0.67 2.60 -0.28; Al -2.60 0.67 -0.28; Al 1.26 -1.26 -2.46; Al 1.26 -3.17 -0.29; Al 3.17 -1.26 -0.29; Nb 1.25 2.60 1.86; Nb -2.60 -1.25 1.86"}, "path": {"about": "These hops can be repeated without end, with any steps between forms that differ by under 0.35 Å, which are taken to have no barrier and aren't listed. Energies here are r²SCAN's with the quicker settings, which can be 0.1 eV or more off, over form A, which is the lowest. A form with no energy wasn't fully relaxed in DFT, and its shape may be a learned potential's.", "forms": {"A": {"energy, eV": 0.0, "form": "The guest lies 1.84 Å from the nearest site, which is one of Nb.", "guest's nearest atoms' distances, Å": {"Nb": [1.84], "Al": [2.01, 2.01, 2.01, 2.01]}}, "B": {"energy, eV": null, "form": "The guest lies 1.62 Å from the nearest site, which is one of Al.", "guest's nearest atoms' distances, Å": {"Al": [1.77, 1.77, 1.98], "Nb": [1.8]}}, "C": {"energy, eV": null, "form": "The guest lies 1.62 Å from the nearest site, which is one of Al.", "guest's nearest atoms' distances, Å": {"Al": [1.79, 1.82], "Nb": [1.97, 1.98]}}}, "hops": [{"from": "A", "to": "B", "in which": "the guest moves 1.44 Å", "top, eV": 0.3}, {"from": "B", "to": "C", "in which": "the guest moves 1.32 Å", "top, eV": 0.52}, {"from": "C", "to": "B", "in which": "the guest moves 1.32 Å", "top, eV": 0.52}, {"from": "B", "to": "A", "in which": "the guest moves 1.44 Å", "top, eV": 0.3}]}, "run_times": ["a perfect crystal, relaxed in r²SCAN in VASP, 4 runs (1 to 4 atoms): 50 to 892 s each on 32 vCPUs (AMD EPYC).", "a perfect crystal, relaxed in PBEsol in VASP, 3 runs (1 to 4 atoms): 27 to 309 s each on 32 vCPUs (AMD EPYC).", "a perfect crystal, relaxed in RPBE in VASP, 3 runs (1 to 4 atoms): 27 to 471 s each on 32 vCPUs (AMD EPYC, Intel Xeon).", "a perfect crystal, relaxed in r²SCAN+rVV10 in VASP, 3 runs (1 to 4 atoms): 52 to 593 s each on 32 vCPUs (AMD EPYC).", "a reference gas, relaxed in r²SCAN in VASP, with its vibrations (2 atoms): 197 s on 16 vCPUs (AMD EPYC).", "a reference gas, relaxed in PBEsol in VASP, with its vibrations (2 atoms): 195 s on 16 vCPUs (AMD EPYC).", "a reference gas, relaxed in RPBE in VASP, with its vibrations (2 atoms): 90 s on 16 vCPUs (AMD EPYC).", "a reference gas, relaxed in r²SCAN+rVV10 in VASP, with its vibrations (2 atoms): 550 s on 16 vCPUs (AMD EPYC).", "single points in r²SCAN and r²SCAN+rVV10 in VASP, with Bader charges by critic2, and r²SCAN's levels on the fine mesh, 5 runs (108 to 109 atoms): 2,622 to 8,542 s each on 32 vCPUs (AMD EPYC, Intel Xeon).", "a PBEsol single point in VASP, on the coarse mesh, 5 runs (108 to 109 atoms): 289 to 562 s each on 16 vCPUs (AMD EPYC, Intel Xeon).", "a RPBE single point in VASP, on the coarse mesh, 5 runs (108 to 109 atoms): 513 to 940 s each on 16 vCPUs (AMD EPYC, Intel Xeon).", "a search for forms and paths with the learned potential PET-OMat-S 1.0, which only proposes structures (109 atoms): 770 s on 8 vCPUs (AMD EPYC).", "a search for forms and paths with the learned potential PET-MAD-S 1.6, which only proposes structures (109 atoms): 934 s on 8 vCPUs (AMD EPYC).", "the choice of the next runs, with any further paths from the learned potential PET-OMat-S 1.0, 5 runs: 2 to 23 s each on 4 vCPUs (AMD EPYC).", "a r²SCAN single point in VASP, to screen a proposed structure, 15 runs (109 atoms): 571 to 1,008 s each on 16 vCPUs (AMD EPYC, Intel Xeon).", "a r²SCAN relaxation in VASP, with the guest's force constants (109 atoms): 1,213 s on 32 vCPUs (Intel Xeon).", "a r²SCAN search for a saddle in VASP, with the guest's force constants and a descent to its ends, 3 runs (109 atoms): 1,530 to 3,121 s each on 32 vCPUs (AMD EPYC, Intel Xeon).", "PBEsol single points in VASP, with and without spin, 2 runs (109 atoms): 963 to 1,043 s each on 16 vCPUs (AMD EPYC, Intel Xeon)."]}